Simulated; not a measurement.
{"formula": "In3SeCl7", "space_group": "P3m1", "property": "refractive index and optical absorption", "method": {"name": "r²SCAN+rVV10 by independent particles, moved to HSE06's gap, without excitons, local fields, phonons or spin–orbit coupling", "program": "dft", "known_error": "In our tests on 54 crystals with direct gaps over 1.2 eV, it missed the refractive index measured below the gap by 3% on average, while Abbe numbers were about a quarter too high, and absorption near the edge was often only half the measured."}, "notes": ["Local fields would lower the index and the absorption most for light polarised perpendicular to its layers. In our tests on four layered semiconductors, that index less the one within the layers was 0.2 to 0.6 too high, so a large birefringence may be half the real one, and a small one many times too small or of the wrong sign.", "The onsets share the error of HSE06's gap. In our tests on 31 oxides and halides of Zn, Cd, Ga, In, Ge, Sn or Sb, HSE06's gap was nearly always narrower than the measured one, by 0.55 eV on average.", "The remaining notes are on the crystal's structure and ground state.", "The gap of a halide in r²SCAN+rVV10 is typically 25 to 35% too narrow, by our tests."], "structure": {"cell": {"a": 7.476, "c": 6.008}, "sites": [["In", "3d", 0.1597, 0.8403, 0], ["Se", "1a", 0, 0, 0.265], ["Cl", "1b", "1/3", "2/3", 0.7534], ["Cl", "3d", 0.494, 0.506, 0.2192], ["Cl", "3d", 0.8373, 0.1627, 0.7496]], "relaxed_in": "r²SCAN+rVV10", "starting_structure": "a calculated one from the Alexandria database"}, "values": {"refractive_index_at_long_wavelengths": 1.96, "electronic_permittivity": 3.83, "refractive_index_at_589_nm": 2.02, "refractive_index_at_589_nm_by_polarisation": {"across c": 2.03, "along c": 1.99}, "birefringence_at_long_wavelengths": 0.032, "birefringence_at_589_nm": 0.034, "abbe_number": 22, "onset_of_direct_absorption_at_1_per_μm_eV": 3.77, "onset_above_band_gap_eV": 0.07, "onset_of_direct_absorption_at_10_per_μm_eV": 4.22, "direct_absorption_at_589_nm_per_μm": 0, "efficiency_of_an_ideal_solar_cell_0.5_μm_thick_by_direct_absorption_percent": 0.3}, "ground_state": {"method": "r²SCAN+rVV10", "program": "dft", "energy_above_hull_meV_per_atom": 23, "magnetic_order": "none"}, "notes_on_the_results": {"notes": ["Every transition is moved up by 0.59 eV, which makes the least direct gap 3.75 eV, as in HSE06. The band gap in HSE06 is 3.70 eV, and without phonons nothing is absorbed between the two.", "The transition across r²SCAN+rVV10's least direct gap, at Γ, is allowed: its Kane energy 2|p|²/m is 3.13 eV, as a mean over polarisations (3.1 across c and 3.3 along c). That is summed over the 3 transitions within about 0.03 eV of the lowest.", "The polarisations' onsets lie close together: their spread, from where one reaches 1 per μm to where all do, is 0.01 eV.", "Up to 11 eV, the mean ε₂, smoothed by 0.1 eV, has peaks of 2.2 at 4.7 eV, 5.4 at 7.2 eV, 7.5 at 7.9 eV and 4.6 at 8.9 eV."]}, "run_times": {"this_property": ["HSE06 single point with band energies (11 atoms, 3×3×3 k-mesh, bands at 7 k-points): 28 s on 16 vCPUs (AMD EPYC).", "r²SCAN+rVV10 single point with independent-particle optics (11 atoms, 80 k-points, 105 bands, k·p interpolation between the k-points): 44 s on 4 vCPUs (AMD EPYC).", "r²SCAN+rVV10 single point with independent-particle optics (11 atoms, 80 k-points, 1 k-point for the optics, 24 empty bands): 29 s on 4 vCPUs (AMD EPYC).", "Together these used 12 vCPU-minutes."]}}